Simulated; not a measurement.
{"formula": "Ba2MnAu3Sb4", "space_group": "P-4m2", "property": "magnetic moments under pressure", "method": {"name": "r²SCAN+rVV10, from cells of slightly less and more volume with the shape and atoms relaxed, at 0 K", "program": "dft", "known_error": "In our tests of r²SCAN on three strongly magnetic metals, the net moment's fall with pressure was within 12% of the measured one in two of them, but three times too small in YFe₂, and in 29 crystals whose d ln m/d ln V was 1 or more, another meta-GGA found no magnetic order in half, and typically differed by a factor of two in the rest."}, "notes": ["The values leave out spin–orbit coupling.", "The remaining notes are on the crystal's structure and ground state.", "r²SCAN+rVV10 can give a metal moments that are too large, or that the real one lacks, and can choose the wrong order."], "caution": "Some of these results are doubtful; see the notes after them.", "structure": {"cell": {"a": 4.825, "c": 11.321}, "sites": [["Ba", "2g", 0, 0.5, 0.2506], ["Mn", "1a", 0, 0, 0], ["Au", "1b", 0.5, 0.5, 0], ["Au", "2g", 0, 0.5, 0.6313], ["Sb", "1c", 0.5, 0.5, 0.5], ["Sb", "1d", 0, 0, 0.5], ["Sb", "2g", 0, 0.5, 0.8713]], "relaxed_in": "r²SCAN+rVV10", "starting_structure": "a calculated one from the Alexandria database"}, "values": {"log_moment_slope_with_log_volume": 0.28, "hydrostatic_bulk_modulus_GPa": 67.2}, "ground_state": {"method": "r²SCAN+rVV10", "program": "dft", "energy_above_hull_meV_per_atom": 34, "magnetic_order": "antiferromagnetic"}, "notes_on_the_results": {"notes": ["With 2% less and more volume (steps of 0.02 in ln V), and the shape and atoms relaxed, in the same magnetic order, the pressure changes by +1.41 and −1.28 GPa, which is a bulk modulus of 67.2 GPa. Each 1% of volume changes a by 0.35% and c by 0.30%.", "The integral of the spin density's size, which is 0.47 μB per atom, changes by −0.58% when squeezed and by +0.55% when stretched, so d ln m/d ln V is 0.28.", "Its elastic constants didn't settle whether the structure is mechanically stable, and these results are for it with its symmetry kept."]}, "run_times": {"this_property": ["r²SCAN+rVV10 relaxation in a fixed cell, 5 runs (20 atoms, 200 k-points, spin-polarised): from 64 s (2 steps) to 2.0 min (4 steps) on 16 vCPUs (AMD EPYC), summing to 7.3 min."]}}